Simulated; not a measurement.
{"formula": "Zr3NbRu4", "space_group": "Pmmm", "property": "plasma frequency and Fermi velocity", "method": {"name": "r²SCAN", "program": "The DFT code and BoltzTraP2 26.3.1", "known_error": "In our tests on 28 metals, its plasma frequencies missed the measured ones by 13% in the median and were mostly too high, most of all in the magnets Fe and FeSn, at 1.7 and 2.6 times the measured."}, "notes": ["BoltzTraP2 interpolated the bands from 632 irreducible k-points. The sums over the Fermi surface are at 300 K, without spin–orbit coupling. The plasma frequency is Drude's, unscreened. All electrons are taken to have one mean free path λ, which isn't calculated. Correlations that make electrons heavier are left out."], "structure": {"cell": {"a": 3.234, "b": 4.576, "c": 9.129}, "sites": [["Zr", "1a", 0, 0, 0], ["Zr", "2r", 0, 0.5, 0.2537], ["Nb", "1c", 0, 0, 0.5], ["Ru", "1f", 0.5, 0.5, 0], ["Ru", "1h", 0.5, 0.5, 0.5], ["Ru", "2s", 0.5, 0, 0.2568]], "relaxed_in": "r²SCAN", "starting_structure": "a calculated one from the Alexandria database"}, "values": {"plasma_frequency_eV": 4.42, "rms_fermi_velocity_1e5_m_per_s": 4.96, "resistivity_times_mean_free_path_1e-16_ohm_m2": 14.3, "lowest_plasma_frequency_eV": 3.48, "highest_plasma_frequency_eV": 4.89, "resistivity_times_mean_free_path_along_best_axis_1e-16_ohm_m2": 11.6, "resistivity_times_mean_free_path_along_worst_axis_1e-16_ohm_m2": 23.5}, "ground_state": {"method": "r²SCAN", "program": "dft", "energy_above_hull_meV_per_atom": 28, "magnetic_order": "none"}, "notes_on_the_results": {"notes": ["The plasma frequency is 4.89 eV along a, 4.76 along b and 3.48 along c, with a root mean square of 4.42. On their own k-mesh, these sums have 0.51 states per eV and atom at the Fermi level.", "The resistivity times λ is 11.6 × 10⁻¹⁶ Ω m² along a, 12.5 along b and 23.5 along c, with a harmonic mean of 14.3."]}, "run_times": {"this_property": ["r²SCAN single point with band energies (8 atoms, 324 k-points, bands at 112 k-points): 17 s on 4 vCPUs (AMD EPYC).", "r²SCAN single point with band energies, 4 runs (8 atoms, 324 k-points): from 10 s (bands at 249 k-points) to 13 s (bands at 632 k-points) on 16 vCPUs (AMD EPYC), summing to 47 s.", "BoltzTraP2, band interpolation and Boltzmann transport, 3 runs (8 atoms, 11 bands): from 10 s (249 irreducible k-points) to 12 s (112 irreducible k-points) on 4 vCPUs (AMD EPYC), summing to 32 s.", "Together these used 16 vCPU-minutes."]}}